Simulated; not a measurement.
{"material": "CoSi on BeTe(001)", "family": "semiconductors under one contact", "design": {"semiconductor": "BeTe", "face": "(001)", "contact": "CoSi"}, "name": "CoSi on BeTe(001)", "semiconductor": "BeTe", "semiconductor_face": "(001)", "contact": "CoSi", "contact_structure": "FeSi type", "contact_space_group": "P2_13", "spin": "none, so any magnetic order is left out", "terminating_element": null, "segregated_element": null, "method": "Periodic cells of alternating semiconductor and contact, each with two interfaces and its own orientation of the contact, which takes the strain. The learned potential PET-MAD chose each cell's endings and arrangement. Our DFT code then relaxed all but the semiconductor's middle in r²SCAN (PAW, 480 eV). A barrier joins r²SCAN's Fermi level to the bulk's HSE06 band edges through the electrostatic potential in that middle, with spin–orbit coupling in the valence edge. It and the interface energy are means of the cell's two interfaces. The interface energy is against the bulk semiconductor and the strained contact, whose strain energy is the learned potential's, at the chemical potentials given, which are in the middle of any range that is left free, and against the pure element for any added atoms. That with no reservoir has each cell at the potentials that favour it least, of those that the two crystals allow. A relaxation has settled once its forces are under 0.12 eV/Å and the next step promises under 0.03 eV, or once they are under 0.35 eV/Å and two steps have gained under 0.03 eV.", "check_against_measurements": {"summary": "The calculated electron barriers were compared with 84 published values, for cleanly laid metals and a few silicides on 16 semiconductors, and their difference between two semiconductors under one contact was 0.42 eV off (root mean square), or 0.38 eV without two partly finished cases. Diamond, SiC, GaN and ZnO were then set aside, as their barriers had been 0.6 to 1.2 eV off in separate checks of changing the contact, and on the other eleven it was 0.30 eV off, against 0.58 eV for predicting none, with barriers that were 0.16 eV too low on average, and nearly 0.4 eV on ZnS, ZnTe and CdTe. The difference between two contacts on one III–V crystal was worse than predicting none, and so was that between two nitrides or other such compounds on Si or Ge. On Ge, counting a later comparison, six of the seven contacts that were calculated under 0.35 eV measure 0.49 to 0.60. The ordered alloys, InAs, GaSb, AlSb, AlP, BP, BAs, BeTe, CdSe, the polar faces of CdS, compound contacts on any of these but Si and Ge, hole barriers, interface energies and the effect of changing the face are unchecked.", "properties": {"electron barrier": {"bar": "missed, with an error in a change of 0.42 eV, against a bar of 0.40 and 1.50 for predicting no change, once two partly finished cases are counted", "least_change_taken_as_resolved": "0.45 eV"}}, "failed": {"a barrier's change between two contacts on one III–V crystal": "an error in a change of 0.22 eV, against a bar of 0.40 and 0.17 for predicting no change", "a barrier's change between two nitrides or other such compounds on Si or Ge": "an error in a change of 0.36 eV, against a bar of 0.40 and 0.26 for predicting no change"}}, "notes": ["every interface is clean and at 0 K; the search lets the outer 3 to 4 Å of each crystal mix, which for a reactive metal can take up most or all of the contact, as that may be only 11 Å thick", "the search is short and can miss the lowest arrangement, and the barriers have no image lowering or band bending", "the k-mesh is shifted to leave out the zone's centre, so states at a band's very edge aren't sampled; a negative barrier means that the Fermi level lies in the band, and its size is rough", "VASP supplied the band edges' small steps from the k-mesh to the true extrema, and the spin–orbit shift"], "caution": "Some of these results are doubtful; see the notes after them.", "electron_barrier_eV": 2.09, "hole_barrier_eV": 0.32, "hse06_band_gap_eV": 2.41, "interface_energy_J_per_m2": 2.04, "interface_energy_with_no_reservoir_J_per_m2": 2.25, "values_are": "means over the cells", "cells_without_a_result": 0, "barrier_standard_error_eV": 0.32, "barrier_standard_error_is": "from the difference between a cell's two interfaces", "chemical_potentials_against_the_elements_eV": {"Be": -0.47, "Te": -0.47, "Co": -0.49, "Si": -0.49}, "cells": [{"contact_face": "(100)", "contact_strains_percent": [2.1, 2.1], "area_angstrom2": 80.1, "formula": "Be36Co48Si48Te40", "electron_barrier_eV": 2.14, "hole_barrier_eV": 0.27, "interface_energy_J_per_m2": 2.02, "rough_electron_barriers_at_the_semiconductors_upper_and_lower_faces_from_the_field_in_its_middle_eV": [1.62, 2.66], "k_mesh": [4, 4, 1], "largest_force_eV_per_angstrom": 0.072, "relaxation_settled": true, "thickest_mixed_layer_angstrom": 0.0, "contact_atoms": 96, "contact_atoms_over_3.6_angstrom_from_the_semiconductors": 73, "structure_from_the_learned_potential": {"lattice_angstrom": [[4.002, 8.005, 0.0], [-8.005, 4.002, 0.0], [-5.867, -1.828, 36.293]], "species": ["Co", "Co", "Co", "Co", "Si", "Si", "Si", "Si", "Si", "Co", "Co", "Si", "Si", "Co", "Si", "Co", "Co", "Co", "Co", "Co", "Si", "Si", "Si", "Si", "Si", "Si", "Co", "Co", "Co", "Co", "Si", "Si", "Be", "Te", "Te", "Te", "Te", "Te", "Be", "Be", "Be", "Te", "Te", "Te", "Te", "Te", "Be", "Be", "Be", "Be", "Be", "Te", "Te", "Te", "Te", "Te", "Be", "Be", "Be", "Be", "Be", "Te", "Te", "Te", "Te", "Te", "Be", "Be", "Be", "Be", "Be", "Te", "Te", "Te", "Te", "Te", "Be", "Be", "Be", "Be", "Be", "Te", "Te", "Te", "Te", "Te", "Be", "Be", "Be", "Be", "Be", "Te", "Te", "Te", "Te", "Te", "Be", "Be", "Be", "Be", "Be", "Te", "Te", "Te", "Te", "Te", "Be", "Be", "Co", "Co", "Co", "Si", "Si", "Co", "Si", "Si", "Si", "Si", "Si", "Si", "Co", "Co", "Co", "Co", "Si", "Co", "Si", "Si", "Co", "Co", "Co", "Si", "Si", "Si", "Si", "Si", "Co", "Co", "Co", "Co", "Co", "Co", "Co", "Co", "Si", "Si", "Si", "Si", "Si", "Si", "Si", "Si", "Co", "Co", "Co", "Co", "Co", "Co", "Co", "Co", "Si", "Si", "Si", "Si", "Si", "Si", "Si", "Si", "Co", "Co", "Co", "Co"], "cartesian_positions_angstrom": [[-3.173, 2.556, -16.789], [-7.17, 4.556, -16.785], [-1.18, 6.561, -16.777], [-5.177, 8.567, -16.766], [1.182, 6.39, -16.693], [-0.82, 2.407, -16.686], [-4.819, 4.4, -16.678], [-2.826, 8.395, -16.675], [-0.202, 8.67, -15.888], [-1.727, 10.44, -15.879], [2.29, 8.448, -15.88], [-4.197, 10.668, -15.866], [-6.221, 6.673, -15.862], [0.244, 4.456, -15.849], [-2.217, 4.68, -15.848], [-3.765, 6.462, -15.83], [0.393, 6.864, -14.662], [-1.63, 2.839, -14.628], [-5.617, 4.841, -14.624], [-3.611, 8.859, -14.615], [0.074, 1.028, -14.4], [-3.952, 3.068, -14.392], [-1.952, 7.054, -14.391], [2.027, 5.052, -14.361], [1.376, 8.827, -13.798], [-2.586, 10.81, -13.748], [-0.994, 9.078, -13.765], [0.92, 3.078, -13.766], [-3.04, 5.076, -13.747], [2.98, 7.09, -13.752], [-0.691, 4.83, -13.695], [-4.717, 6.863, -13.671], [2.788, 8.61, -11.904], [-0.035, 8.869, -11.485], [0.19, 2.492, -11.416], [-4.229, 10.516, -11.401], [-3.846, 5.763, -11.377], [-0.057, 6.064, -11.108], [-5.932, 5.899, -9.949], [1.953, 6.017, -9.707], [-2.035, 6.037, -9.667], [-6.004, 3.948, -8.548], [-5.937, 7.944, -8.488], [-2.031, 3.914, -8.533], [-2.014, 8.108, -8.475], [2.003, 8.046, -8.445], [-0.046, 3.994, -7.128], [-4.017, 4.02, -7.131], [-7.964, 4.016, -7.118], [-0.022, 7.993, -7.082], [-3.95, 8.008, -7.042], [-0.003, 10.017, -5.648], [-4.002, 5.998, -5.635], [-3.996, 10.022, -5.638], [-0.0, 2.005, -5.652], [0.002, 5.984, -5.653], [2.001, 6.004, -4.245], [-2.001, 2.001, -4.245], [-2.001, 6.004, -4.245], [-2.001, 10.006, -4.245], [-6.004, 6.004, -4.245], [2.001, 8.005, -2.83], [-2.001, 4.002, -2.83], [-2.001, 8.005, -2.83], [-6.004, 4.002, -2.83], [-6.004, 8.005, -2.83], [-4.002, 8.005, -1.415], [0.0, 0.0, -1.415], [0.0, 4.002, -1.415], [0.0, 8.005, -1.415], [-4.002, 4.002, -1.415], [-4.002, 10.006, 0.0], [0.0, 2.001, 0.0], [0.0, 6.004, 0.0], [0.0, 10.006, 0.0], [-4.002, 6.004, 0.0], [-2.001, 6.004, 1.415], [-2.001, 10.006, 1.415], [-6.004, 6.004, 1.415], [2.001, 6.004, 1.415], [-2.001, 2.001, 1.415], [-2.001, 8.005, 2.83], [-6.004, 4.002, 2.83], [-6.004, 8.005, 2.83], [2.001, 8.005, 2.83], [-2.001, 4.002, 2.83], [0.0, 4.002, 4.245], [0.0, 8.005, 4.245], [-4.002, 4.002, 4.245], [-4.002, 8.005, 4.245], [4.002, 8.005, 4.245], [-0.066, 5.962, 5.659], [-0.03, 10.035, 5.668], [-4.049, 6.004, 5.685], [-3.898, 9.983, 5.681], [0.038, 2.026, 5.641], [2.042, 5.974, 6.926], [-1.978, 1.996, 6.965], [-2.122, 5.913, 7.15], [-6.023, 6.128, 7.157], [-1.926, 9.998, 7.277], [1.85, 7.96, 8.186], [2.022, 4.188, 8.534], [-2.105, 3.802, 8.563], [-1.761, 7.828, 8.593], [-6.108, 4.184, 8.606], [-0.464, 0.264, 9.666], [-0.092, 4.688, 9.687], [-0.925, 6.789, 10.901], [-2.943, 2.877, 10.953], [-5.062, 8.778, 10.947], [-2.733, 8.544, 10.936], [1.379, 6.583, 10.945], [-6.975, 4.749, 11.014], [-0.544, 2.537, 11.025], [-4.583, 4.527, 11.001], [-0.017, 8.865, 11.604], [-4.057, 10.788, 11.636], [-6.023, 6.802, 11.675], [-2.041, 4.875, 11.67], [2.429, 8.598, 11.841], [-1.611, 10.549, 11.854], [0.372, 4.565, 11.855], [-3.615, 6.581, 11.856], [-1.776, 7.22, 13.053], [0.555, 7.052, 13.073], [-3.785, 3.184, 13.088], [2.194, 5.206, 13.091], [-1.439, 3.037, 13.102], [-3.479, 9.028, 13.088], [-5.441, 5.017, 13.114], [0.217, 1.19, 13.128], [1.563, 8.951, 13.91], [-2.441, 10.937, 13.914], [-4.44, 6.94, 13.927], [-0.445, 4.949, 13.932], [3.108, 7.162, 13.986], [-0.892, 9.157, 13.995], [1.108, 3.169, 14.001], [-2.89, 5.167, 13.998], [-7.039, 4.729, 15.232], [-5.045, 8.741, 15.22], [-3.036, 2.735, 15.223], [-1.037, 6.746, 15.212], [-0.689, 2.564, 15.275], [1.308, 6.574, 15.261], [-4.686, 4.557, 15.273], [-2.693, 8.566, 15.261], [-6.062, 6.835, 16.089], [-4.066, 10.834, 16.087], [-2.057, 4.835, 16.089], [-0.057, 8.835, 16.087], [2.4, 8.61, 16.151], [0.4, 4.614, 16.147], [-1.601, 10.609, 16.15], [-3.599, 6.611, 16.147], [-5.457, 5.038, 17.369], [-3.456, 9.045, 17.366], [-1.457, 3.037, 17.373], [0.548, 7.045, 17.37], [0.196, 1.202, 17.433], [2.198, 5.212, 17.43], [-3.804, 3.201, 17.435], [-1.801, 7.209, 17.431], [-2.441, 10.941, 18.258], [-4.434, 6.939, 18.247], [1.564, 8.943, 18.266], [-0.432, 4.937, 18.25], [1.105, 3.16, 18.289], [3.104, 7.173, 18.306], [-2.89, 5.162, 18.294], [-0.894, 9.169, 18.3]]}, "structure_relaxed_in_r2scan": {"lattice_angstrom": [[4.002, 8.005, 0.0], [-8.005, 4.002, 0.0], [-5.889, -1.817, 36.29]], "species": ["Co", "Co", "Co", "Co", "Si", "Si", "Si", "Si", "Si", "Co", "Co", "Si", "Si", "Co", "Si", "Co", "Co", "Co", "Co", "Co", "Si", "Si", "Si", "Si", "Si", "Si", "Co", "Co", "Co", "Co", "Si", "Si", "Be", "Te", "Te", "Te", "Te", "Te", "Be", "Be", "Be", "Te", "Te", "Te", "Te", "Te", "Be", "Be", "Be", "Be", "Be", "Te", "Te", "Te", "Te", "Te", "Be", "Be", "Be", "Be", "Be", "Te", "Te", "Te", "Te", "Te", "Be", "Be", "Be", "Be", "Be", "Te", "Te", "Te", "Te", "Te", "Be", "Be", "Be", "Be", "Be", "Te", "Te", "Te", "Te", "Te", "Be", "Be", "Be", "Be", "Be", "Te", "Te", "Te", "Te", "Te", "Be", "Be", "Be", "Be", "Be", "Te", "Te", "Te", "Te", "Te", "Be", "Be", "Co", "Co", "Co", "Si", "Si", "Co", "Si", "Si", "Si", "Si", "Si", "Si", "Co", "Co", "Co", "Co", "Si", "Co", "Si", "Si", "Co", "Co", "Co", "Si", "Si", "Si", "Si", "Si", "Co", "Co", "Co", "Co", "Co", "Co", "Co", "Co", "Si", "Si", "Si", "Si", "Si", "Si", "Si", "Si", "Co", "Co", "Co", "Co", "Co", "Co", "Co", "Co", "Si", "Si", "Si", "Si", "Si", "Si", "Si", "Si", "Co", "Co", "Co", "Co"], "cartesian_positions_angstrom": [[-3.169, 2.551, -16.756], [-7.161, 4.546, -16.759], [-1.175, 6.55, -16.751], [-5.177, 8.551, -16.742], [1.193, 6.367, -16.704], [-0.813, 2.388, -16.686], [-4.813, 4.383, -16.688], [-2.819, 8.376, -16.695], [-0.2, 8.654, -15.903], [-1.735, 10.421, -15.872], [2.273, 8.428, -15.876], [-4.194, 10.657, -15.883], [-6.218, 6.66, -15.866], [0.227, 4.434, -15.831], [-2.215, 4.666, -15.858], [-3.78, 6.442, -15.819], [0.398, 6.844, -14.664], [-1.615, 2.825, -14.609], [-5.607, 4.823, -14.618], [-3.611, 8.846, -14.631], [0.079, 1.019, -14.424], [-3.941, 3.056, -14.413], [-1.949, 7.057, -14.425], [2.048, 5.046, -14.383], [1.354, 8.802, -13.811], [-2.624, 10.793, -13.762], [-1.009, 9.09, -13.767], [0.908, 3.076, -13.768], [-3.068, 5.085, -13.765], [2.985, 7.094, -13.75], [-0.699, 4.842, -13.7], [-4.724, 6.843, -13.682], [2.724, 8.648, -11.926], [-0.028, 8.902, -11.463], [0.18, 2.51, -11.406], [-4.173, 10.611, -11.384], [-3.874, 5.783, -11.367], [-0.031, 6.055, -11.111], [-5.944, 5.927, -9.955], [1.979, 6.029, -9.718], [-2.018, 6.047, -9.718], [-6.018, 3.972, -8.526], [-5.934, 7.959, -8.492], [-2.014, 3.964, -8.502], [-2.011, 8.078, -8.452], [1.99, 8.047, -8.42], [-0.024, 4.002, -7.11], [-4.016, 4.004, -7.118], [-7.979, 4.014, -7.095], [-0.024, 8.0, -7.061], [-3.962, 8.008, -7.04], [-0.004, 10.017, -5.649], [-4.004, 5.997, -5.644], [-4.0, 10.017, -5.643], [0.002, 2.011, -5.657], [0.004, 5.989, -5.649], [2.001, 6.004, -4.245], [-2.001, 2.001, -4.245], [-2.001, 6.004, -4.245], [-2.001, 10.006, -4.245], [-6.004, 6.004, -4.245], [2.001, 8.005, -2.83], [-2.001, 4.002, -2.83], [-2.001, 8.005, -2.83], [-6.004, 4.002, -2.83], [-6.004, 8.005, -2.83], [-4.002, 8.005, -1.415], [0.0, 0.0, -1.415], [0.0, 4.002, -1.415], [0.0, 8.005, -1.415], [-4.002, 4.002, -1.415], [-4.002, 10.006, 0.0], [0.0, 2.001, 0.0], [0.0, 6.004, 0.0], [0.0, 10.006, 0.0], [-4.002, 6.004, 0.0], [-2.001, 6.004, 1.415], [-2.001, 10.006, 1.415], [-6.004, 6.004, 1.415], [2.001, 6.004, 1.415], [-2.001, 2.001, 1.415], [-2.001, 8.005, 2.83], [-6.004, 4.002, 2.83], [-6.004, 8.005, 2.83], [2.001, 8.005, 2.83], [-2.001, 4.002, 2.83], [0.0, 4.002, 4.245], [0.0, 8.005, 4.245], [-4.002, 4.002, 4.245], [-4.002, 8.005, 4.245], [4.002, 8.005, 4.245], [-0.046, 5.972, 5.669], [-0.016, 10.031, 5.673], [-4.029, 6.006, 5.687], [-3.894, 9.997, 5.68], [0.034, 2.024, 5.657], [2.061, 5.994, 6.93], [-1.983, 1.989, 6.982], [-2.095, 5.913, 7.138], [-6.005, 6.146, 7.133], [-1.914, 10.009, 7.238], [1.883, 7.95, 8.254], [2.071, 4.196, 8.52], [-2.063, 3.81, 8.573], [-1.744, 7.861, 8.588], [-6.021, 4.206, 8.59], [-0.328, 0.324, 9.593], [-0.025, 4.662, 9.67], [-0.936, 6.783, 10.918], [-2.937, 2.874, 10.976], [-5.066, 8.757, 10.96], [-2.748, 8.532, 10.924], [1.372, 6.532, 10.939], [-6.962, 4.749, 11.025], [-0.552, 2.529, 11.038], [-4.597, 4.516, 11.017], [-0.041, 8.878, 11.608], [-4.071, 10.787, 11.604], [-6.038, 6.802, 11.673], [-2.061, 4.885, 11.688], [2.407, 8.592, 11.813], [-1.627, 10.552, 11.839], [0.344, 4.572, 11.837], [-3.631, 6.581, 11.847], [-1.793, 7.217, 13.059], [0.546, 7.031, 13.036], [-3.8, 3.179, 13.103], [2.176, 5.196, 13.092], [-1.448, 3.017, 13.087], [-3.494, 9.014, 13.071], [-5.454, 4.997, 13.109], [0.198, 1.173, 13.129], [1.548, 8.944, 13.901], [-2.457, 10.929, 13.909], [-4.458, 6.935, 13.924], [-0.47, 4.946, 13.934], [3.096, 7.155, 13.953], [-0.891, 9.153, 13.962], [1.089, 3.164, 13.973], [-2.898, 5.16, 13.977], [-7.055, 4.739, 15.236], [-5.062, 8.755, 15.217], [-3.045, 2.743, 15.233], [-1.049, 6.758, 15.216], [-0.701, 2.557, 15.283], [1.295, 6.573, 15.263], [-4.698, 4.556, 15.282], [-2.703, 8.566, 15.264], [-6.075, 6.828, 16.078], [-4.079, 10.827, 16.076], [-2.072, 4.83, 16.08], [-0.072, 8.83, 16.074], [2.374, 8.594, 16.128], [0.377, 4.606, 16.126], [-1.628, 10.595, 16.127], [-3.625, 6.604, 16.126], [-5.47, 5.019, 17.383], [-3.469, 9.029, 17.379], [-1.468, 3.017, 17.384], [0.535, 7.029, 17.38], [0.181, 1.196, 17.432], [2.186, 5.209, 17.428], [-3.819, 3.195, 17.432], [-1.816, 7.208, 17.427], [-2.452, 10.941, 18.24], [-4.448, 6.943, 18.23], [1.549, 8.942, 18.244], [-0.448, 4.938, 18.23], [1.107, 3.17, 18.273], [3.103, 7.176, 18.294], [-2.889, 5.17, 18.28], [-0.896, 9.174, 18.29]]}}, {"contact_face": "(100)", "contact_strains_percent": [2.1, 2.1], "area_angstrom2": 80.1, "formula": "Be37Co49Si47Te40", "electron_barrier_eV": 2.03, "hole_barrier_eV": 0.38, "interface_energy_J_per_m2": 2.05, "rough_electron_barriers_at_the_semiconductors_upper_and_lower_faces_from_the_field_in_its_middle_eV": [1.66, 2.4], "k_mesh": [4, 4, 1], "largest_force_eV_per_angstrom": 0.119, "relaxation_settled": true, "thickest_mixed_layer_angstrom": 1.4, "contact_atoms": 96, "contact_atoms_over_3.6_angstrom_from_the_semiconductors": 63, "structure_from_the_learned_potential": {"lattice_angstrom": [[4.002, 8.005, 0.0], [-8.005, 4.002, 0.0], [-1.318, -1.16, 36.085]], "species": ["Co", "Co", "Si", "Co", "Si", "Co", "Si", "Si", "Si", "Co", "Co", "Co", "Si", "Co", "Si", "Si", "Co", "Co", "Co", "Co", "Si", "Si", "Si", "Si", "Be", "Co", "Co", "Si", "Si", "Si", "Co", "Co", "Co", "Be", "Te", "Te", "Te", "Te", "Te", "Be", "Be", "Be", "Te", "Te", "Te", "Te", "Te", "Be", "Be", "Be", "Be", "Be", "Te", "Te", "Te", "Te", "Te", "Be", "Be", "Be", "Be", "Be", "Te", "Te", "Te", "Te", "Te", "Be", "Be", "Be", "Be", "Be", "Te", "Te", "Te", "Te", "Te", "Be", "Be", "Be", "Be", "Be", "Te", "Te", "Te", "Te", "Te", "Be", "Be", "Be", "Be", "Be", "Te", "Te", "Te", "Te", "Te", "Be", "Be", "Be", "Be", "Be", "Te", "Te", "Te", "Te", "Te", "Be", "Be", "Si", "Co", "Co", "Co", "Co", "Si", "Si", "Si", "Si", "Si", "Si", "Si", "Co", "Co", "Co", "Co", "Co", "Si", "Si", "Co", "Co", "Si", "Si", "Co", "Si", "Si", "Si", "Si", "Co", "Co", "Co", "Co", "Co", "Co", "Co", "Co", "Si", "Si", "Si", "Si", "Si", "Si", "Si", "Si", "Co", "Co", "Co", "Co", "Co", "Co", "Co", "Co", "Si", "Si", "Si", "Si", "Si", "Si", "Si", "Si", "Co", "Co", "Co", "Co"], "cartesian_positions_angstrom": [[0.417, 6.097, -16.552], [-1.602, 2.108, -16.553], [2.244, 7.739, -16.507], [-3.57, 8.084, -16.526], [0.228, 3.736, -16.489], [-5.568, 4.08, -16.526], [-3.75, 5.737, -16.443], [-1.721, 9.744, -16.442], [0.519, 1.134, -15.697], [-3.666, 10.659, -15.651], [0.29, 8.663, -15.647], [-5.716, 6.673, -15.633], [2.556, 5.13, -15.625], [-1.733, 4.636, -15.62], [-1.436, 7.116, -15.595], [-3.502, 3.103, -15.571], [2.734, 8.52, -14.498], [0.688, 4.56, -14.445], [-3.225, 6.512, -14.388], [-1.353, 10.573, -14.302], [-3.048, 8.861, -14.235], [0.993, 6.939, -14.222], [-5.176, 4.902, -14.207], [-1.239, 2.828, -14.175], [0.86, 9.513, -13.727], [0.836, 1.979, -13.581], [3.016, 6.031, -13.513], [-3.359, 11.655, -13.533], [-1.332, 5.486, -13.506], [-5.519, 7.539, -13.493], [-1.01, 7.852, -13.371], [-3.205, 4.019, -13.37], [-3.799, 8.005, -12.346], [0.2, 4.029, -12.327], [-0.538, 10.069, -11.936], [-3.866, 5.757, -11.305], [-0.16, 6.287, -11.258], [0.033, 1.992, -11.148], [-4.406, 9.987, -11.06], [-2.224, 10.027, -9.902], [-5.955, 5.968, -9.846], [-2.01, 5.97, -9.733], [-5.959, 8.022, -8.535], [-2.015, 8.051, -8.467], [-1.982, 3.909, -8.501], [-5.999, 3.962, -8.47], [1.961, 8.097, -8.55], [3.881, 8.006, -7.121], [0.01, 4.004, -7.119], [-3.938, 3.982, -7.081], [0.09, 8.017, -7.094], [-4.047, 8.017, -7.068], [0.004, 10.005, -5.633], [-4.001, 5.998, -5.655], [-4.012, 10.017, -5.647], [0.007, 2.001, -5.658], [0.004, 6.002, -5.659], [2.001, 6.004, -4.245], [-2.001, 2.001, -4.245], [-2.001, 6.004, -4.245], [-2.001, 10.006, -4.245], [-6.004, 6.004, -4.245], [2.001, 8.005, -2.83], [-2.001, 4.002, -2.83], [-2.001, 8.005, -2.83], [-6.004, 4.002, -2.83], [-6.004, 8.005, -2.83], [-4.002, 8.005, -1.415], [0.0, 0.0, -1.415], [0.0, 4.002, -1.415], [0.0, 8.005, -1.415], [-4.002, 4.002, -1.415], [-4.002, 10.006, 0.0], [0.0, 2.001, 0.0], [0.0, 6.004, 0.0], [0.0, 10.006, 0.0], [-4.002, 6.004, 0.0], [-2.001, 6.004, 1.415], [-2.001, 10.006, 1.415], [-6.004, 6.004, 1.415], [2.001, 6.004, 1.415], [-2.001, 2.001, 1.415], [-2.001, 8.005, 2.83], [-6.004, 4.002, 2.83], [-6.004, 8.005, 2.83], [2.001, 8.005, 2.83], [-2.001, 4.002, 2.83], [0.0, 4.002, 4.245], [0.0, 8.005, 4.245], [-4.002, 4.002, 4.245], [-4.002, 8.005, 4.245], [4.002, 8.005, 4.245], [0.056, 5.992, 5.695], [0.038, 10.036, 5.638], [-4.047, 5.956, 5.647], [-4.028, 10.029, 5.67], [-0.024, 1.999, 5.684], [-2.011, 6.017, 6.988], [-1.961, 10.038, 6.996], [-2.012, 2.088, 7.129], [-6.068, 5.836, 7.127], [2.048, 5.969, 7.237], [-2.115, 8.052, 8.27], [-2.057, 4.178, 8.55], [-6.204, 3.824, 8.577], [1.908, 8.133, 8.567], [-5.719, 7.736, 8.556], [0.179, 4.19, 9.344], [-0.319, 8.07, 9.709], [-3.1, 8.531, 10.883], [-2.807, 10.906, 10.968], [-4.886, 6.939, 10.972], [1.222, 8.801, 11.011], [-0.913, 4.8, 10.993], [-5.056, 4.57, 10.94], [0.887, 6.386, 11.084], [-1.07, 2.419, 11.115], [-0.772, 9.934, 11.569], [-2.846, 5.998, 11.621], [3.255, 7.893, 11.694], [1.169, 3.903, 11.704], [-1.03, 7.471, 11.849], [-5.05, 9.51, 11.868], [-3.068, 3.494, 11.867], [-7.04, 5.5, 11.892], [-2.576, 9.344, 13.057], [-6.401, 3.675, 13.09], [-4.421, 7.697, 13.101], [1.413, 7.321, 13.127], [-4.592, 5.365, 13.106], [-2.461, 1.671, 13.134], [-0.466, 5.669, 13.136], [-0.614, 3.33, 13.155], [-0.687, 8.34, 13.922], [-2.699, 4.335, 13.931], [-4.677, 10.325, 13.934], [-6.686, 6.325, 13.956], [-2.466, 6.79, 14.001], [1.525, 4.781, 14.014], [-4.47, 2.776, 14.014], [-0.464, 0.774, 14.027], [-4.888, 6.939, 15.238], [-0.903, 4.927, 15.255], [-2.885, 10.927, 15.228], [1.103, 8.924, 15.249], [-5.062, 4.584, 15.283], [-1.071, 2.57, 15.304], [-3.057, 8.589, 15.271], [0.933, 6.578, 15.291], [-2.802, 5.956, 16.109], [1.208, 3.948, 16.108], [-0.799, 9.954, 16.11], [3.213, 7.944, 16.105], [-7.014, 5.49, 16.172], [-3.029, 3.494, 16.173], [-5.014, 9.49, 16.162], [-1.024, 7.493, 16.167], [-4.594, 5.351, 17.396], [-0.594, 3.349, 17.39], [-2.596, 9.353, 17.389], [1.41, 7.351, 17.384], [-6.423, 3.691, 17.454], [-2.436, 1.695, 17.448], [-4.42, 7.695, 17.46], [-0.427, 5.693, 17.449], [-6.69, 6.338, 18.274], [-2.704, 4.328, 18.281], [-4.683, 10.331, 18.263], [-0.7, 8.334, 18.268], [-4.48, 2.779, 18.338], [-0.461, 0.782, 18.296], [-2.469, 6.78, 18.332], [1.548, 4.774, 18.312]]}, "structure_relaxed_in_r2scan": {"lattice_angstrom": [[4.002, 8.005, 0.0], [-8.005, 4.002, 0.0], [-1.3, -1.17, 36.083]], "species": ["Co", "Co", "Si", "Co", "Si", "Co", "Si", "Si", "Si", "Co", "Co", "Co", "Si", "Co", "Si", "Si", "Co", "Co", "Co", "Co", "Si", "Si", "Si", "Si", "Be", "Co", "Co", "Si", "Si", "Si", "Co", "Co", "Co", "Be", "Te", "Te", "Te", "Te", "Te", "Be", "Be", "Be", "Te", "Te", "Te", "Te", "Te", "Be", "Be", "Be", "Be", "Be", "Te", "Te", "Te", "Te", "Te", "Be", "Be", "Be", "Be", "Be", "Te", "Te", "Te", "Te", "Te", "Be", "Be", "Be", "Be", "Be", "Te", "Te", "Te", "Te", "Te", "Be", "Be", "Be", "Be", "Be", "Te", "Te", "Te", "Te", "Te", "Be", "Be", "Be", "Be", "Be", "Te", "Te", "Te", "Te", "Te", "Be", "Be", "Be", "Be", "Be", "Te", "Te", "Te", "Te", "Te", "Be", "Be", "Si", "Co", "Co", "Co", "Co", "Si", "Si", "Si", "Si", "Si", "Si", "Si", "Co", "Co", "Co", "Co", "Co", "Si", "Si", "Co", "Co", "Si", "Si", "Co", "Si", "Si", "Si", "Si", "Co", "Co", "Co", "Co", "Co", "Co", "Co", "Co", "Si", "Si", "Si", "Si", "Si", "Si", "Si", "Si", "Co", "Co", "Co", "Co", "Co", "Co", "Co", "Co", "Si", "Si", "Si", "Si", "Si", "Si", "Si", "Si", "Co", "Co", "Co", "Co"], "cartesian_positions_angstrom": [[0.414, 6.113, -16.533], [-1.617, 2.12, -16.536], [2.222, 7.742, -16.513], [-3.576, 8.109, -16.502], [0.212, 3.749, -16.49], [-5.584, 4.1, -16.51], [-3.768, 5.755, -16.453], [-1.736, 9.756, -16.459], [0.5, 1.15, -15.712], [-3.688, 10.676, -15.649], [0.267, 8.682, -15.639], [-5.737, 6.706, -15.63], [2.538, 5.162, -15.632], [-1.77, 4.652, -15.627], [-1.454, 7.13, -15.616], [-3.525, 3.105, -15.594], [2.722, 8.533, -14.501], [0.672, 4.574, -14.431], [-3.229, 6.512, -14.375], [-1.359, 10.584, -14.297], [-3.048, 8.865, -14.241], [0.98, 6.941, -14.218], [-5.181, 4.917, -14.236], [-1.241, 2.846, -14.211], [0.842, 9.543, -13.748], [0.826, 1.988, -13.572], [3.049, 6.082, -13.479], [-3.35, 11.68, -13.575], [-1.329, 5.478, -13.542], [-5.527, 7.553, -13.518], [-1.008, 7.85, -13.384], [-3.232, 4.018, -13.369], [-3.823, 8.006, -12.357], [0.23, 3.974, -12.343], [-0.578, 10.116, -11.94], [-3.862, 5.789, -11.284], [-0.172, 6.225, -11.27], [0.052, 1.944, -11.132], [-4.436, 9.931, -11.014], [-2.253, 10.036, -9.872], [-5.945, 5.969, -9.834], [-2.003, 5.943, -9.736], [-5.953, 8.017, -8.499], [-2.002, 8.034, -8.47], [-1.967, 3.885, -8.47], [-5.99, 3.97, -8.447], [1.97, 8.111, -8.52], [3.913, 8.013, -7.093], [0.022, 3.991, -7.094], [-3.943, 3.972, -7.065], [0.065, 8.01, -7.077], [-4.027, 8.013, -7.059], [0.005, 10.0, -5.634], [-3.995, 5.996, -5.658], [-4.009, 10.015, -5.649], [0.009, 2.0, -5.649], [0.005, 5.998, -5.663], [2.001, 6.004, -4.245], [-2.001, 2.001, -4.245], [-2.001, 6.004, -4.245], [-2.001, 10.006, -4.245], [-6.004, 6.004, -4.245], [2.001, 8.005, -2.83], [-2.001, 4.002, -2.83], [-2.001, 8.005, -2.83], [-6.004, 4.002, -2.83], [-6.004, 8.005, -2.83], [-4.002, 8.005, -1.415], [0.0, 0.0, -1.415], [0.0, 4.002, -1.415], [0.0, 8.005, -1.415], [-4.002, 4.002, -1.415], [-4.002, 10.006, 0.0], [0.0, 2.001, 0.0], [0.0, 6.004, 0.0], [0.0, 10.006, 0.0], [-4.002, 6.004, 0.0], [-2.001, 6.004, 1.415], [-2.001, 10.006, 1.415], [-6.004, 6.004, 1.415], [2.001, 6.004, 1.415], [-2.001, 2.001, 1.415], [-2.001, 8.005, 2.83], [-6.004, 4.002, 2.83], [-6.004, 8.005, 2.83], [2.001, 8.005, 2.83], [-2.001, 4.002, 2.83], [0.0, 4.002, 4.245], [0.0, 8.005, 4.245], [-4.002, 4.002, 4.245], [-4.002, 8.005, 4.245], [4.002, 8.005, 4.245], [0.048, 5.995, 5.704], [0.024, 10.037, 5.65], [-4.033, 5.957, 5.648], [-4.017, 10.029, 5.667], [-0.019, 1.996, 5.689], [-2.012, 6.016, 7.004], [-1.968, 10.041, 7.008], [-2.02, 2.079, 7.12], [-6.045, 5.871, 7.103], [2.06, 5.977, 7.2], [-2.122, 8.061, 8.318], [-2.072, 4.16, 8.555], [-6.222, 3.856, 8.572], [1.905, 8.114, 8.543], [-5.726, 7.776, 8.531], [0.174, 4.085, 9.372], [-0.267, 8.042, 9.701], [-3.119, 8.532, 10.878], [-2.796, 10.903, 10.977], [-4.89, 6.93, 10.974], [1.253, 8.79, 11.02], [-0.893, 4.799, 10.973], [-5.085, 4.569, 10.952], [0.898, 6.378, 11.105], [-1.054, 2.415, 11.143], [-0.755, 9.924, 11.588], [-2.839, 5.995, 11.617], [3.271, 7.887, 11.7], [1.173, 3.902, 11.704], [-1.025, 7.468, 11.823], [-5.055, 9.514, 11.864], [-3.062, 3.497, 11.83], [-7.035, 5.504, 11.885], [-2.59, 9.345, 13.03], [-6.407, 3.682, 13.108], [-4.426, 7.706, 13.106], [1.406, 7.324, 13.114], [-4.609, 5.374, 13.086], [-2.464, 1.682, 13.147], [-0.468, 5.682, 13.146], [-0.634, 3.353, 13.148], [-0.687, 8.34, 13.916], [-2.708, 4.338, 13.919], [-4.673, 10.333, 13.941], [-6.69, 6.338, 13.955], [-2.47, 6.793, 13.971], [1.523, 4.785, 13.993], [-4.472, 2.756, 13.977], [-0.467, 0.773, 14.003], [-4.868, 6.941, 15.24], [-0.893, 4.933, 15.257], [-2.865, 10.932, 15.238], [1.117, 8.926, 15.257], [-5.057, 4.583, 15.282], [-1.072, 2.574, 15.307], [-3.053, 8.592, 15.277], [0.933, 6.58, 15.301], [-2.807, 5.959, 16.098], [1.205, 3.951, 16.102], [-0.803, 9.957, 16.095], [3.209, 7.95, 16.096], [-7.022, 5.508, 16.149], [-3.044, 3.512, 16.147], [-5.022, 9.504, 16.141], [-1.038, 7.512, 16.144], [-4.61, 5.351, 17.409], [-0.612, 3.349, 17.404], [-2.608, 9.356, 17.4], [1.394, 7.35, 17.4], [-6.423, 3.698, 17.451], [-2.437, 1.7, 17.444], [-4.421, 7.699, 17.456], [-0.431, 5.697, 17.445], [-6.683, 6.343, 18.26], [-2.7, 4.328, 18.264], [-4.68, 10.333, 18.246], [-0.699, 8.331, 18.254], [-4.475, 2.766, 18.325], [-0.448, 0.777, 18.284], [-2.462, 6.77, 18.316], [1.56, 4.764, 18.295]]}}], "notes_on_the_results": {"notes": ["in cell 1 the two interfaces together are rich in the semiconductor's anions, as the search could choose among a face's endings and add atoms; a real contact with fewer to draw on could have another barrier", "at hole barriers under 0.00 eV the Fermi level is inside r²SCAN's own valence band, whose holes may hold the barrier up", "the search could add or remove atoms at the chemical potentials given, as if from a reservoir, and the interface energy includes what that gained; had the two crystals been their only source, with pure elements left over, the same cells would give 2.25 J/m², or less if those elements reacted in turn"]}, "run_times": ["structure search with the learned potential PET-MAD, 2 runs (172 to 173 atoms): 743 to 1,317 s each on 16 vCPUs (AMD EPYC, Intel Xeon).", "r²SCAN relaxation in our DFT code, 2 runs (172 to 173 atoms): 157 to 219 s each on 16 vCPUs (AMD EPYC).", "r²SCAN single point in our DFT code (172 atoms): 2,617 s on 16 vCPUs (Intel Xeon).", "r²SCAN single point in our DFT code (173 atoms): 345 s on 16 vCPUs (AMD EPYC)."]}